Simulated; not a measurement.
{"formula": "Nb6IrPt", "space_group": "Pm-3", "property": "relaxed structure and formation energy", "method": {"name": "r²SCAN", "program": "our DFT code", "known_error": "On alloys and other crystals with few anions or none in our tests, it missed measured formation enthalpies by 0.05 eV per atom and volumes by 1.5% on average. Its competing phases and elements may have used one too. Put on one zero, their energies agreed within 0.13 meV per atom in nine of ten, but about one magnetic run in fifty ended in another state."}, "notes": ["A learned potential took the relaxation's first steps, and DFT finished it. No distortion of lower symmetry was looked for, except any that an order of spins or orbitals brings, so the crystal may be unstable against one.", "The values with spin–orbit coupling rest on a further run, with no atom moved. All the others leave it out. In our tests on six compounds, our DFT code and VASP differed by 0.01 eV per atom on average in the coupling's effect on the formation energy.", "The hull is built from a list of measured and predicted phases of these elements, in the same method. Most of those were relaxed by a learned potential and then loosely by DFT, which in a few left the potential's cell as it was.", "In our tests the cohesive energies of 22 transition metals missed by 0.4 eV per atom on average, and a compound carries its elements' errors in proportion.", "The states at the Fermi level are averaged over about 0.1 eV.", "The formation energy is relative to bcc Nb, fcc Ir and fcc Pt.", "Our list of phases has no other structure of this formula, so none was compared."], "structure": {"cell": {"a": 5.159}, "sites": [["Nb", "6f", 0.2484, 0, 0.5], ["Ir", "1a", 0, 0, 0], ["Pt", "1b", 0.5, 0.5, 0.5]], "relaxed_in": "r²SCAN", "before_relaxation": {"source": "a calculated one from the Open Quantum Materials Database", "space_group": "Pm-3", "cell": {"a": 5.184}, "sites": [["Nb", "6f", 0.2485, 0, 0.5], ["Ir", "1a", 0, 0, 0], ["Pt", "1b", 0.5, 0.5, 0.5]]}}, "values": {"formation_energy_eV_per_atom": -0.474, "energy_above_hull_meV_per_atom": 0, "cohesive_energy_eV_per_atom": 6.9, "band_gap_eV": 0.0, "states_at_fermi_level_per_eV_per_atom": 0.88, "unenhanced_sommerfeld_coefficient_mJ_per_K2_per_mol_of_atoms": 2.07, "density_g_per_cm3": 11.42, "volume_Å3_per_atom": 17.17, "magnetic_order": "none", "formation_energy_with_spin_orbit_eV_per_atom": -0.486, "band_gap_with_spin_orbit_eV": 0.0, "states_at_fermi_level_with_spin_orbit_per_eV_per_atom": 0.83, "dimensions_of_bonding": 3, "is_polar": false, "nearest_neighbours_Å": {"Nb–Nb": 2.56, "Nb–Ir": 2.88, "Nb–Pt": 2.89}, "neighbours": {"Nb": "10 Nb (1 at 2.56, 1 at 2.60 and 8 at 3.16 Å), 2 Ir at 2.88 Å and 2 Pt at 2.89 Å", "Ir": "12 Nb at 2.88 Å [icosahedron]", "Pt": "12 Nb at 2.89 Å [icosahedron]"}, "lowest_mixture_of_other_formulas": [{"formula": "Nb12IrPt3", "space_group": "Pmmm", "share_of_atoms": 0.667, "formation_energy_eV_per_atom": -0.465, "structure_is_by_analogy": true}, {"formula": "Nb3Ir", "space_group": "Pm-3n", "share_of_atoms": 0.333, "formation_energy_eV_per_atom": -0.487, "structure_is_from": "the Materials Project"}], "energy_above_that_mixture_meV_per_atom": -2}, "notes_on_the_results": {"notes": ["The relaxed crystal is itself among the listed phases, one from OQMD.", "No lower state came from starting with parallel or opposed spins."]}, "run_times": {"relaxation_and_ground_state": ["The learned potential PET-MAD, first guess at the structure, which DFT may not use (8 atoms): 14 s on 4 vCPUs (AMD EPYC).", "Our DFT code, r²SCAN single point, 10 runs (8 atoms): from 7 s (5×5×5 k-mesh, spin-polarised) to 25 s (250 k-points, spin-polarised, light settings) on 4 vCPUs (AMD EPYC), summing to 2.2 min.", "Our DFT code, r²SCAN single point (16 atoms, 5×5×5 k-mesh, spin-polarised, light settings): 17 s on 16 vCPUs (AMD EPYC).", "Our DFT code, r²SCAN relaxation (8 atoms, 250 k-points, 5 steps): 17 s on 4 vCPUs (AMD EPYC).", "Our DFT code, r²SCAN single point with band energies (8 atoms, 432 k-points, bands at 100 k-points): 25 s on 4 vCPUs (AMD EPYC).", "Our DFT code, r²SCAN single point with density of states (8 atoms, 128 k-points, 1,024-point k-mesh for the density of states): 10 s on 4 vCPUs (AMD EPYC).", "Our DFT code, r²SCAN+SOC single point with density of states (8 atoms, 128 k-points, 1,024-point k-mesh for the density of states): 12 s on 16 vCPUs (AMD EPYC).", "Together these used 21 vCPU-minutes."]}}